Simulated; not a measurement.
{"formula": "LiMnAlH6", "space_group": "P2_1/c", "property": "effective masses", "method": {"name": "r²SCAN without spin–orbit coupling or phonons, as the bare bands' conductivity masses, averaged over each edge's carriers at 300 K", "program": "The DFT code and BoltzTraP2 26.3.1", "known_error": "We have no test on magnets or on bands as narrow as its holes', whose masses depend strongly on the functional, and whose real carriers often hop as small polarons."}, "notes": ["A carrier's mass is the harmonic mean over directions.", "The distance to the next band is the least at one k-point, among the states within 0.1 eV of the edge.", "The moments are held in their order, which a real crystal may have lost at 300 K. Another order, even of nearly the same energy, can halve or double a heavy mass.", "Values are capped at 50 mₑ. A heavier mass is only rough, and the interpolation's noise can make it far too light.", "Coordinates of k are in the reciprocal axes of the conventional cell.", "The remaining notes are on the crystal's structure and ground state.", "r²SCAN can choose the wrong magnetic order, or give one to a crystal that really has none."], "caution": "Some of these results are doubtful; see the notes after them.", "values": {"electron_mass_mₑ": 2.7, "electron_masses_by_direction_mₑ": {"along b": 1.4, "along a": 2.5, "along c": "over 50"}, "electron_density_of_states_mass_mₑ": 6.6, "effective_density_of_conduction_states_at_300_K_per_cm3": 4.2e+20, "conduction_bottom_at": "near k = (0.5, 0.47, −0.44)", "distance_to_the_next_conduction_band_of_its_spin_eV": 0.0, "hole_mass_mₑ": 15, "hole_masses_by_direction_mₑ": {"along a": 6.8, "along b": 21, "normal to the ab plane": "over 50"}, "hole_density_of_states_mass_mₑ": 14, "effective_density_of_valence_states_at_300_K_per_cm3": 1.3e+21, "valence_top_at": "zone-boundary point k = (0.5, 0, 0)", "distance_to_the_next_valence_band_of_its_spin_eV": 0.0}, "structure": {"cell": {"a": 4.363, "b": 7.385, "c": 8.888, "beta": 91.27}, "sites": [["Li", "4e", 0.2421, 0.2264, 0.0042], ["Mn", "4e", 0.2269, 0.5904, 0.7498], ["Al", "4e", 0.2662, 0.5737, 0.2425], ["H", "4e", 0.0399, 0.0718, 0.6242], ["H", "4e", 0.0462, 0.0434, 0.1338], ["H", "4e", 0.112, 0.7399, 0.6278], ["H", "4e", 0.3914, 0.7377, 0.8612], ["H", "4e", 0.3923, 0.062, 0.361], ["H", "4e", 0.4974, 0.0564, 0.8694]], "relaxed_in": "r²SCAN", "starting_structure": "a calculated one from the Alexandria database"}, "ground_state": {"method": "r²SCAN", "program": "dft", "energy_above_hull_meV_per_atom": 31, "magnetic_order": "antiferromagnetic", "kind_of_order_is_decided_in_this_method": false}, "notes_on_the_results": {"notes": ["Electrons, whose edge lies at a point near k = (0.5, 0.47, −0.44): 1.44 mₑ along b, 2.52 along a and 700 along c, with a harmonic mean of 2.74. Their density-of-states mass, with all bands and valleys, is 6.59 mₑ. At the edge's own wavevector, the next band of its spin lies 0.01 eV higher. Among the states within 0.1 eV of the edge, that vertical distance falls to zero.", "Holes, whose edge lies at the zone-boundary point k = (0.5, 0, 0): 6.79 mₑ along a, 21.3 along b and 220 normal to the ab plane, with a harmonic mean of 15.1. Their density-of-states mass, with all bands and valleys, is 13.6 mₑ. At the edge's own wavevector, the next band of its spin lies 0.10 eV lower. Among the states within 0.1 eV of the edge, that vertical distance falls to zero.", "HSE06 puts the conduction bottom at zone-boundary point k = (0.5, 0.5, 0), so the electrons' masses may differ from these.", "HSE06 puts the valence top near k = (0.2, 0, −0.33), so the holes' masses may differ from these.", "The gap of these bands, 0.89 eV, is well under HSE06's, 2.69, but HSE06 can overstate the gaps of such compounds, so either may be the nearer.", "The remaining notes are on the crystal's structure and ground state.", "The crystal's relaxation began in space group P-31c with 18 atoms in the primitive cell, and didn't keep that symmetry.", "Without a U, the gap in r²SCAN of a compound with moments on an open d shell can be several times too narrow."]}, "run_times": {"this_property": ["r²SCAN single point with band energies, 7 runs (36 atoms, 144 k-points, spin-polarised): from 34 s (bands at 1 k-point) to 76 s (bands at 320 k-points) on 16 vCPUs, summing to 5.8 min.", "BoltzTraP2, band interpolation and Boltzmann transport (36 atoms, 12 bands, 647 irreducible k-points): 38 s on 4 vCPUs (AMD EPYC).", "Together these used 96 vCPU-minutes."]}}